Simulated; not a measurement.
{"formula": "Fr4RuO5", "space_group": "I4", "property": "band gap", "method": {"name": "HSE06, without phonons or spin–orbit coupling, but for the values that name the coupling", "program": "dft", "known_error": "In our tests on 13 compounds of Ru, Rh or Os without moments, to which it gave under 2.3 eV, HSE06's gap was always wider than the measured one, by 0.35 eV on average."}, "notes": ["HSE06's band edges were sought on its k-mesh, at points where the ground state's bands lie at or near their edges, and where its own levels pointed to a narrower gap. So a place that symmetry doesn't fix is usually taken from those bands, and is only rough.", "The change that spin–orbit coupling makes to the gap is from HSE06 made self-consistent with it.", "Coordinates of k are in the reciprocal axes of the conventional cell.", "The remaining notes are on the crystal's structure and ground state.", "Nearly all the compounds of Fr from which the hull is built are copies of like elements' compounds, so a missing competing phase is likelier than usual."], "values": {"band_gap_eV": 1.69, "gap_type": "indirect", "valence_top_at": "Γ", "conduction_bottom_at": "near k = (0.43, 0.09, 0)", "least_direct_gap_eV": 1.76, "least_direct_gap_at": "near k = (0.32, 0.05, 0)", "band_gap_with_spin_orbit_eV": 1.69, "least_direct_gap_with_spin_orbit_eV": 1.75}, "structure": {"cell": {"a": 8.952, "c": 6.236}, "sites": [["Fr", "8c", 0.1103, 0.3011, 0], ["Ru", "2a", 0, 0, 0.4543], ["O", "2a", 0, 0, 0.1768], ["O", "8c", 0.0658, 0.1915, 0.5466]], "relaxed_in": "r²SCAN", "starting_structure": "a guess, made by putting other elements into another crystal's structure, with its cell estimated from like compounds, by learned potentials and a fit to DFT's volumes"}, "ground_state": {"method": "r²SCAN", "program": "dft", "energy_above_hull_meV_per_atom": 89, "band_gap_eV": 0.34, "band_gap_with_spin_orbit_eV": 0.33, "magnetic_order": "none"}, "notes_on_the_results": {"notes": ["The coupling changes the ground state's gap by at most a third, and on average narrows its direct gaps by under a third of the least one, so the bands are taken not to be inverted by it.", "The remaining notes are on the crystal's structure and ground state.", "The crystal lies 89 meV per atom above another structure of this formula, one built by analogy with a form of Cs₄RuO₅, in space group C2, which starts out like this one and relaxes to a lower minimum."]}, "run_times": {"this_property": ["HSE06 single point with band energies (10 atoms, 81 k-points, bands at 11 k-points): 35 s on 32 vCPUs (Intel Xeon).", "HSE06 single point with band energies (10 atoms, 45 k-points, bands at 10 k-points): 32 s on 16 vCPUs (Intel Xeon).", "HSE06+SOC single point with band energies (10 atoms, 45 k-points, bands at 3 k-points): 24 min on 32 vCPUs (Intel Xeon).", "Together these used 13 vCPU-hours."]}}